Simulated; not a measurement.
{"formula": "Ca3Mg3Zn8", "space_group": "Immm", "property": "Bader charges", "method": {"name": "r²SCAN, with Bader's analysis of the density", "program": "our DFT code", "known_error": "In our tests on over 100 crystals, our DFT code's and VASP's mean charges of an element differed by 0.01 e in the median, and by about 0.3 e at most, in perchlorates, where our DFT code's match a calculation with all the electrons."}, "notes": ["Sites are numbered by element in the order of the structure's list, and are given only where an element's atoms differ by 0.05 e or more.", "A Bader charge is not an oxidation state: in a salt it's usually smaller, and in an alloy it also counts how the atoms share the space.", "Our own script averages the atoms' charges, and gives any maximum of the density on a bond between two like atoms of a non-metal or metalloid to those atoms.", "Electrons between the atoms, as in an electride, count as an atom's unless the density has a maximum there."], "structure": {"cell": {"a": 4.501, "b": 9.101, "c": 13.721}, "sites": [["Ca", "2a", 0, 0, 0], ["Ca", "4i", 0, 0, 0.2956], ["Mg", "2d", 0.5, 0, 0.5], ["Mg", "4h", 0, 0.2096, 0.5], ["Zn", "8l", 0, 0.2727, 0.1441], ["Zn", "8l", 0, 0.3596, 0.3294]], "relaxed_in": "r²SCAN", "starting_structure": "a calculated one from the Alexandria database"}, "values": {"mean_charges_e": {"Ca": 1.36, "Mg": 1.06, "Zn": -0.91}, "charges_of_unlike_sites_e": {"Mg1": 0.7, "Mg2": 1.25, "Zn1": -1.07, "Zn2": -0.75}, "mean_basin_volumes_Å3": {"Ca": 14.7, "Mg": 11.4, "Zn": 25.3}}, "ground_state": {"method": "r²SCAN", "program": "our DFT code", "energy_above_hull_meV_per_atom": 14, "magnetic_order": "none"}, "run_times": {"this_property": ["Our DFT code, r²SCAN single point with Bader charges (14 atoms, 324 k-points): 16 s on 16 vCPUs (AMD EPYC)."]}}